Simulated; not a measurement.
{"formula": "Y2AuSn3", "space_group": "Fmmm", "property": "relaxed structure and formation energy", "method": {"name": "r²SCAN", "program": "dft", "known_error": "On alloys and other crystals with few anions or none in our tests, it missed measured formation enthalpies by 0.05 eV per atom and volumes by 1.5% on average. Its competing phases and elements may have used any of our builds. Put on one zero, their energies agreed within 0.13 meV per atom in nine of ten, but about one magnetic run in fifty ended in another state."}, "notes": ["DFT took every step of the relaxation. No distortion of lower symmetry was looked for, except any that an order of spins or orbitals brings, so the crystal may be unstable against one.", "The values with spin–orbit coupling rest on a further run, with no atom moved. All the others leave it out.", "The hull is built from a list of measured and predicted phases of these elements, in the same method. Most of those were relaxed by a learned potential and then loosely by DFT, which in a few left the potential's cell as it was.", "In our tests the cohesive energies of 22 transition metals missed by 0.4 eV per atom on average, and a compound carries its elements' errors in proportion.", "The states at the Fermi level are averaged over about 0.1 eV.", "A label such as Y1 counts that element's sites, in the structure's order.", "The formation energy is relative to hcp Y (ferromagnetic in r²SCAN, unlike the real metal; the moments lower that metal by about 40 meV per Y atom), fcc Au and grey Sn.", "Our list of phases has no other structure of this formula, so none was compared.", "r²SCAN puts grey tin, the reference for Sn, about 0.1 eV per atom too far below white tin, the metal (against the real difference in Mehl et al., arXiv:2010.07168). So a metal's formation energy can be about 0.1 eV too high for each Sn atom, as our fit to measured intermetallics also finds, with a wide scatter. That changes its energy above the hull only where elemental Sn is a competing phase."], "structure": {"cell": {"a": 9.656, "b": 8.095, "c": 15.768}, "sites": [["Y", "8f", 0.25, 0.25, 0.25], ["Y", "8h", 0, 0.2455, 0], ["Au", "8i", 0, 0, 0.331], ["Sn", "8i", 0, 0, 0.1646], ["Sn", "16n", 0.263, 0, 0.0874]], "relaxed_in": "r²SCAN", "before_relaxation": {"source": "a guess, made by putting other elements into a known structure and scaling its cell", "space_group": "Fmmm", "cell": {"a": 8.867, "b": 8.891, "c": 15.356}, "sites": [["Y", "8f", 0.25, 0.25, 0.25], ["Y", "8h", 0, 0.2426, 0], ["Au", "8i", 0, 0, 0.3333], ["Sn", "8i", 0, 0, 0.1634], ["Sn", "16n", 0.2465, 0, 0.0819]]}}, "values": {"formation_energy_eV_per_atom": -0.548, "energy_above_hull_meV_per_atom": 253, "cohesive_energy_eV_per_atom": 4.12, "band_gap_eV": 0.0, "states_at_fermi_level_per_eV_per_atom": 0.42, "unenhanced_sommerfeld_coefficient_mJ_per_K2_per_mol_of_atoms": 0.99, "density_g_per_cm3": 7.88, "volume_Å3_per_atom": 25.68, "magnetic_order": "none", "formation_energy_with_spin_orbit_eV_per_atom": -0.555, "band_gap_with_spin_orbit_eV": 0.0, "states_at_fermi_level_with_spin_orbit_per_eV_per_atom": 0.43, "dimensions_of_bonding": 3, "is_polar": false, "nearest_neighbours_Å": {"Au–Sn": 2.62, "Y–Sn": 3.27}, "neighbours": {"Y1": "8 Sn (4 at 3.27 and 4 at 3.43 Å) and 4 Au at 3.40 Å", "Y2": "10 Sn (2 at 3.27, 4 at 3.37 and 4 at 3.51 Å) and 2 Au at 3.37 Å", "Au": "3 Sn (1 at 2.62 and 2 at 2.63 Å) and 6 Y (2 at 3.37 and 4 at 3.40 Å)", "Sn1": "1 Au at 2.62 Å, 2 Sn at 2.82 Å and 6 Y (2 at 3.27 and 4 at 3.43 Å)", "Sn2": "1 Au at 2.63 Å, 2 Sn at 2.76 and 2.82 Å and 6 Y (2 at 3.27, 2 at 3.37 and 2 at 3.51 Å)"}, "shortest_distances_of_other_pairs_Å": {"Y–Y": 3.98}, "lowest_mixture_of_other_formulas": [{"formula": "YSn2", "space_group": "Cmcm", "share_of_atoms": 0.5, "formation_energy_eV_per_atom": -0.639, "structure_is_from": "the Materials Project"}, {"formula": "YAuSn", "space_group": "F-43m", "share_of_atoms": 0.5, "formation_energy_eV_per_atom": -0.963, "structure_is_by_analogy": true}], "energy_above_that_mixture_meV_per_atom": 253, "lower_form_from_a_second_start": {"space_group": "Fmmm", "cell": {"a": 10.242, "b": 7.056, "c": 16.453}, "sites": [["Y", "8f", 0.25, 0.25, 0.25], ["Y", "8h", 0, 0.2463, 0], ["Au", "8i", 0, 0, 0.333], ["Sn", "8i", 0, 0, 0.1672], ["Sn", "16n", 0.2628, 0, 0.0869]]}}, "notes_on_the_results": {"notes": ["Started from a learned potential's guess instead, DFT relaxes the crystal into another form, with space group Fmmm and 24.77 Å³ per atom, which is 6 meV per atom lower, and which the energy above the hull doesn't count.", "Neighbours in that form: Y1 has 8 Sn (4 at 3.21 and 4 at 3.39 Å), 4 Au at 3.40 Å and 2 Y at 3.53 Å. Y2 has 10 Sn (2 at 3.25, 4 at 3.34 and 4 at 3.51 Å), 2 Au at 3.28 Å and 2 Y at 3.48 and 3.58 Å. Au has 5 Sn (1 at 2.73, 2 at 2.76 and 2 at 3.53 Å) and 6 Y (2 at 3.28 and 4 at 3.40 Å). Sn1 has 3 Au (1 at 2.73 and 2 at 3.53 Å), 2 Sn at 3.00 Å and 6 Y (2 at 3.25 and 4 at 3.39 Å). Sn2 has 1 Au at 2.76 Å, 4 Sn (1 at 2.86, 1 at 3.00 and 2 at 3.54 Å) and 6 Y (2 at 3.21, 2 at 3.34 and 2 at 3.51 Å).", "The other values and the later notes are of the crystal, and not of that form.", "The YAuSn in the mixture lies 51 meV per atom below a measured form, which is in space group P6_3mc (COD 1510305).", "No lower state came from starting with parallel or opposed spins."]}, "run_times": {"relaxation_and_ground_state": ["The learned potential PET-MAD, first guess at the structure, which DFT may not use (12 atoms): 15 s on 4 vCPUs (AMD EPYC).", "r²SCAN single point, 11 runs (12 atoms): from 12 s (135 k-points, light settings) to 29 s (128 k-points, spin-polarised, light settings) on 4 vCPUs (AMD EPYC), summing to 3.7 min.", "r²SCAN single point, 14 runs: from 8 s (12 atoms, 135 k-points, spin-polarised, light settings) to 27 s (24 atoms, 72 k-points, spin-polarised, light settings) on 16 vCPUs (AMD EPYC), summing to 4.0 min.", "r²SCAN relaxation, 5 runs (12 atoms): from 11 s (144 k-points, 4 steps) to 34 s (288 k-points, 8 steps) on 16 vCPUs (AMD EPYC), summing to 96 s.", "r²SCAN relaxation (12 atoms, 54 k-points, 8 steps): 43 s on 4 vCPUs (Intel Xeon).", "r²SCAN single point with band energies (12 atoms, 189 k-points, bands at 137 k-points): 18 s on 16 vCPUs (AMD EPYC).", "r²SCAN single point with density of states (12 atoms, 75 k-points, 600-point k-mesh for the density of states): 12 s on 16 vCPUs (AMD EPYC).", "r²SCAN+SOC single point with density of states (12 atoms, 75 k-points, 600-point k-mesh for the density of states): 35 s on 16 vCPUs (AMD EPYC).", "Together these used 2.1 vCPU-hours."]}}